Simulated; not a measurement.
{"formula": "LaYPt4", "space_group": "F-43m", "property": "electric field gradients and quadrupole couplings", "method": {"name": "r²SCAN", "program": "dft", "known_error": "These runs use's own PAW data, which differ from the ground state's."}, "notes": ["The gradients are for atoms at rest. Vzz is the tensor's principal value of largest size.", "Spin–orbit coupling is left out, which can move the gradients at and beside Pt. In our tests it moved some heavy elements' by next to nothing, and Bi's in Bi₂Se₃ by over half.", "We haven't compared a gradient at Pt with measurement, so the known error doesn't cover it."], "structure": {"cell": {"a": 7.739}, "sites": [["La", "4a", 0, 0, 0], ["Y", "4c", 0.25, 0.25, 0.25], ["Pt", "16e", 0.6245, 0.6245, 0.6245]], "relaxed_in": "r²SCAN", "starting_structure": "a calculated one from the Alexandria database"}, "values": {"sites": {"La": {"Vzz_1e21_V_per_m2": 0.0}, "Y": {"Vzz_1e21_V_per_m2": 0.0}, "Pt": {"Vzz_1e21_V_per_m2": -23.5, "asymmetry": 0.0, "Vzz_axis": "along ⟨111⟩"}}}, "ground_state": {"method": "r²SCAN", "program": "dft", "energy_above_hull_meV_per_atom": 41, "magnetic_order": "none"}, "notes_on_the_results": {"notes": ["Among the atoms of Pt, Vzz lies along 4 different directions.", "By Löwdin's projections in the DFT code, Pt's d orbitals hold 8.95 electrons, and dxy + dx²−y² − (dxz + dyz)/2 − dz² is +0.09, with z along the axis of Vzz. These counts move charge from anions to cations, so they compare only between sites with like neighbours, and to about 0.03 electron. A positive imbalance makes Vzz more positive, but uneven p orbitals, which aren't counted, often outweigh it.", "The gradient at Pt is what is left of large parts that cancel."]}, "run_times": {"this_property": ["r²SCAN single point with electric field gradients (6 atoms, 15×15×15 k-mesh): 49 s on 4 vCPUs (Intel Xeon).", "r²SCAN single point with electric field gradients on a coarser k-mesh as a check (6 atoms, 12×12×12 k-mesh): 18 s on 4 vCPUs (Intel Xeon).", "r²SCAN single point (6 atoms, 9×9×9 k-mesh): 11 s on 4 vCPUs (AMD EPYC).", "Together these used 5.2 vCPU-minutes."]}}